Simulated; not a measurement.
{"material": "amorphous Sc₀.₈Ca₀.₂O₁.₄ on In₂AsP", "family": "amorphous insulators on silicon, germanium and other cubic channels", "design": {"channel": "In2AsP", "host": "Sc", "guest": "Ca", "share": 0.2, "nitrogen": 0}, "what": "one periodic stack of amorphous Sc₀.₈Ca₀.₂O₁.₄ and In₂AsP(001), with two interfaces", "formula": "Ca13In48Sc52As20O103P20", "method": "A stack is periodic, with two abrupt interfaces on In₂AsP(001), and has no native oxide, interlayer, hydrogen or fixed charge. Both of the channel's faces end in In. The insulator has just enough extra anions to take the electrons of the faces' cut bonds. The channel is an unstrained, ordered cell of eight atoms, and not a random alloy. The insulator was melted and quenched between the faces by the learned potential PET-MAD, with every mass set to 25 u, under restraints that keep the channel whole, its back bonds free of anions, the anions apart and the film unpolarised. Then r²SCAN relaxed it for up to about eight steps at one k-point, with the channel's inner planes held, and lined up the two sides by the potentials at their atoms. The insulator's edges are medians over 6 cells of the glass alone, which PET-MAD quenched and r²SCAN relaxed. They are from PBE0 with 1/ε∞ of exact exchange, in one snapshot of PET-MAD's zero-point and 300 K vibrations. The channel's edges are HSE06's at r²SCAN's lattice, with the valence edge raised as spin–orbit coupling raises r²SCAN's. The code is our DFT code, but for the channel's lattice and spin–orbit shift and the glass's ε∞, which are VASP's.", "check_against_measurements": {"summary": "This method failed its check, against internal photoemission from one group on 12 channels and photoemission from seven groups on silicon. Between channels, a change in the insulator's conduction edge over the channel's valence edge was 0.68 eV off (root mean square), where 0.5 was allowed and predicting no change gives 0.70. A change of insulator was 0.69 eV off for electrons, against 0.64, and 0.87 for holes, against 0.92. Without silica, both were about twice as far off as predicting no change. Against internal photoemission, the conduction edges of insulators other than silica lay 0.5 eV too low on silicon, on average, and 0.5 eV too high on germanium. Barriers for holes were 0.7 eV too high on average, and Al₂O₃'s and HfO₂'s on silicon 0.9 to 2.3 eV too high. Nine of the alloy channels weren't compared, SiGe among them. The channel's gap, which the barrier for electrons subtracts, is unchecked, as are the density, the permittivity and the bonds.", "properties": {}}, "caveats": ["The potential feels no long-range field, and it sets where the ions near the interface end up, and so the interface's dipole. Melting eight pairs again in r²SCAN moved their mean barriers by up to 0.7 eV, and the standard errors leave that out.", "A stack has a gap if r²SCAN gives it over 0.3 eV at its one k-point. The others are averaged in, and the mean is unsound if they are the majority.", "By our own rule, a cell is partly crystallised if its cations' strongest Bragg peak is over half a perfect crystal's. Glassy ones have 0.15 to 0.4 of it, and some lie between.", "The hybrid's gaps of these glasses can miss those of real films by about 2 eV either way. Silica's is 9.9 eV against a measured 8.9 (Afanas'ev and Stesmans, 2000)."], "this_stack": {"electron_barrier_ev": 2.778, "hole_barrier_ev": 2.349, "r2scan_gap_at_one_k_point_ev": 1.482}, "mean_of_all_stacks": {"electron_barrier_ev": 2.957, "hole_barrier_ev": 2.17, "percent_with_a_gap": 100.0}, "partly_crystallised": false, "strongest_bragg_peak_of_the_cations": 0.282, "mean_atom_of_the_channel_faces": {"bonds_to_insulator_anions": 2.375, "bonds_to_insulator_cations": 0.25, "bonds_along_the_face": 0.0, "share_with_under_four_bonds": 0.0}, "largest_force_left_ev_angstrom": 0.064, "quench_ps": 13.8, "structure_from_learned_potential": {"lattice_angstrom": [[12.012, 0.0, 0.0], [0.0, 12.012, 0.0], [0.0, 0.0, 34.148]], "sites_fractional": [["In", 0.0189, 0.0006, 0.4266], ["In", 0.2362, 0.2371, 0.4416], ["In", 0.041, 0.4995, 0.4469], ["In", 0.255, 0.7264, 0.4504], ["In", 0.5113, 0.9987, 0.4502], ["In", 0.7359, 0.2505, 0.4451], ["In", 0.513, 0.5176, 0.4256], ["In", 0.7632, 0.723, 0.4538], ["P", 0.1249, 0.3657, 0.3963], ["As", 0.3852, 0.1222, 0.3998], ["P", 0.14, 0.8573, 0.3954], ["As", 0.37, 0.6391, 0.3914], ["P", 0.6343, 0.3739, 0.3932], ["As", 0.8676, 0.1292, 0.3955], ["P", 0.6396, 0.8692, 0.4041], ["As", 0.8914, 0.616, 0.4035], ["In", 0.001, 0.2476, 0.3512], ["In", 0.2509, 0.001, 0.3534], ["In", 0.0048, 0.7482, 0.3527], ["In", 0.2437, 0.4968, 0.3519], ["In", 0.5034, 0.2484, 0.3521], ["In", 0.7433, 0.9961, 0.3533], ["In", 0.5154, 0.7616, 0.3528], ["In", 0.7553, 0.5052, 0.3524], ["P", 0.125, 0.125, 0.3078], ["As", 0.375, 0.375, 0.3078], ["P", 0.125, 0.625, 0.3078], ["As", 0.375, 0.875, 0.3078], ["P", 0.625, 0.125, 0.3078], ["As", 0.875, 0.375, 0.3078], ["P", 0.625, 0.625, 0.3078], ["As", 0.875, 0.875, 0.3078], ["In", 0.004, 0.0, 0.2638], ["In", 0.246, 0.25, 0.2638], ["In", 0.004, 0.5, 0.2638], ["In", 0.246, 0.75, 0.2638], ["In", 0.504, 0.0, 0.2638], ["In", 0.746, 0.25, 0.2638], ["In", 0.504, 0.5, 0.2638], ["In", 0.746, 0.75, 0.2638], ["P", 0.125, 0.375, 0.2198], ["As", 0.375, 0.125, 0.2198], ["P", 0.125, 0.875, 0.2198], ["As", 0.375, 0.625, 0.2198], ["P", 0.625, 0.375, 0.2198], ["As", 0.875, 0.125, 0.2198], ["P", 0.625, 0.875, 0.2198], ["As", 0.875, 0.625, 0.2198], ["In", 0.004, 0.25, 0.1759], ["In", 0.246, 0.0, 0.1759], ["In", 0.004, 0.75, 0.1759], ["In", 0.246, 0.5, 0.1759], ["In", 0.504, 0.25, 0.1759], ["In", 0.746, 0.0, 0.1759], ["In", 0.504, 0.75, 0.1759], ["In", 0.746, 0.5, 0.1759], ["P", 0.125, 0.125, 0.1319], ["As", 0.375, 0.375, 0.1319], ["P", 0.125, 0.625, 0.1319], ["As", 0.375, 0.875, 0.1319], ["P", 0.625, 0.125, 0.1319], ["As", 0.875, 0.375, 0.1319], ["P", 0.625, 0.625, 0.1319], ["As", 0.875, 0.875, 0.1319], ["In", 0.0036, 0.9994, 0.0864], ["In", 0.2424, 0.2512, 0.0871], ["In", 0.0019, 0.499, 0.0864], ["In", 0.2399, 0.7589, 0.0875], ["In", 0.5045, 0.9987, 0.0874], ["In", 0.748, 0.2505, 0.0872], ["In", 0.5072, 0.499, 0.0903], ["In", 0.7453, 0.7537, 0.0864], ["P", 0.1182, 0.3675, 0.0402], ["As", 0.3718, 0.1223, 0.044], ["P", 0.124, 0.8809, 0.0385], ["As", 0.3791, 0.63, 0.0493], ["P", 0.6281, 0.3828, 0.0454], ["As", 0.8771, 0.1255, 0.0405], ["P", 0.6232, 0.8796, 0.0396], ["As", 0.8686, 0.6231, 0.0428], ["In", 0.0127, 0.2279, 0.9904], ["In", 0.2394, 0.0195, 0.9942], ["In", 0.0255, 0.7191, 0.0014], ["In", 0.253, 0.5014, 0.0081], ["In", 0.5107, 0.2487, 0.0062], ["In", 0.7292, 0.0228, 0.9962], ["In", 0.5047, 0.7381, 0.0006], ["In", 0.7306, 0.5109, 0.994], ["O", 0.8865, 0.4618, 0.965], ["O", 0.1908, 0.5103, 0.6457], ["O", 0.1318, 0.3656, 0.8185], ["O", 0.7185, 0.5768, 0.635], ["O", 0.681, 0.4245, 0.7092], ["Sc", 0.6656, 0.2308, 0.5862], ["Sc", 0.8334, 0.484, 0.7178], ["O", 0.3145, 0.0156, 0.7691], ["O", 0.4479, 0.9915, 0.6061], ["Sc", 0.288, 0.7436, 0.5453], ["Sc", 0.3193, 0.4892, 0.5023], ["Sc", 0.4725, 0.9614, 0.5483], ["O", 0.8416, 0.4706, 0.889], ["O", 0.7951, 0.0968, 0.7805], ["O", 0.8572, 0.1902, 0.715], ["O", 0.688, 0.0235, 0.6913], ["O", 0.3933, 0.4817, 0.5557], ["Ca", 0.0057, 0.5918, 0.6525], ["Sc", 0.3732, 0.1525, 0.614], ["O", 0.9652, 0.0185, 0.6277], ["Ca", 0.9213, 0.9876, 0.819], ["Ca", 0.16, 0.0087, 0.894], ["O", 0.018, 0.248, 0.5472], ["Ca", 0.6821, 0.4459, 0.8516], ["O", 0.3367, 0.3071, 0.6407], ["O", 0.7616, 0.0102, 0.8576], ["O", 0.3759, 0.2104, 0.5601], ["O", 0.4945, 0.2085, 0.8171], ["Sc", 0.0671, 0.4827, 0.5549], ["Sc", 0.2803, 0.4997, 0.6975], ["O", 0.8844, 0.7362, 0.6213], ["Sc", 0.0014, 0.8523, 0.631], ["O", 0.6248, 0.638, 0.9724], ["Sc", 0.9806, 0.2903, 0.6969], ["O", 0.8587, 0.7373, 0.507], ["Sc", 0.173, 0.9757, 0.5777], ["Sc", 0.6224, 0.4709, 0.5044], ["O", 0.6349, 0.3621, 0.6253], ["O", 0.7825, 0.9821, 0.9393], ["O", 0.3625, 0.6607, 0.4995], ["O", 0.9323, 0.5162, 0.5885], ["Ca", 0.8073, 0.6564, 0.5673], ["O", 0.6255, 0.1475, 0.9767], ["O", 0.471, 0.7853, 0.5516], ["Sc", 0.5026, 0.7596, 0.4944], ["O", 0.4424, 0.7623, 0.9431], ["O", 0.2037, 0.1341, 0.6046], ["O", 0.0889, 0.7574, 0.6728], ["O", 0.6545, 0.4014, 0.9502], ["O", 0.2935, 0.8974, 0.861], ["O", 0.1485, 0.3569, 0.6983], ["O", 0.1193, 0.027, 0.8168], ["O", 0.1492, 0.0882, 0.4562], ["O", 0.5169, 0.2104, 0.732], ["Sc", 0.2584, 0.9774, 0.491], ["O", 0.4928, 0.1483, 0.6581], ["O", 0.9479, 0.3909, 0.7465], ["O", 0.4691, 0.4392, 0.4782], ["Sc", 0.8254, 0.0232, 0.7302], ["O", 0.4633, 0.5494, 0.6271], ["O", 0.3051, 0.715, 0.6075], ["O", 0.5349, 0.8131, 0.8746], ["Ca", 0.2613, 0.6296, 0.9289], ["Sc", 0.5376, 0.4581, 0.5842], ["O", 0.4227, 0.8539, 0.675], ["O", 0.5472, 0.3297, 0.8832], ["O", 0.0617, 0.2065, 0.7634], ["Sc", 0.121, 0.0725, 0.657], ["O", 0.0509, 0.8563, 0.5696], ["O", 0.8819, 0.0635, 0.5532], ["O", 0.1553, 0.802, 0.7675], ["O", 0.9219, 0.2244, 0.9383], ["O", 0.863, 0.1956, 0.4875], ["O", 0.3112, 0.6685, 0.7018], ["Ca", 0.4568, 0.6476, 0.8329], ["O", 0.5897, 0.6674, 0.6925], ["Sc", 0.1425, 0.3619, 0.7598], ["Sc", 0.7822, 0.9776, 0.6443], ["O", 0.874, 0.8817, 0.6806], ["O", 0.9332, 0.1781, 0.8408], ["Sc", 0.4186, 0.1473, 0.7726], ["Sc", 0.1748, 0.3279, 0.6383], ["O", 0.6563, 0.8653, 0.6347], ["O", 0.2151, 0.5136, 0.751], ["O", 0.8138, 0.3075, 0.5761], ["O", 0.7399, 0.3278, 0.7984], ["O", 0.5171, 0.4683, 0.8133], ["O", 0.1075, 0.5364, 0.8991], ["Sc", 0.9545, 0.554, 0.9217], ["Sc", 0.4566, 0.738, 0.7168], ["O", 0.4064, 0.0625, 0.4999], ["O", 0.3496, 0.4841, 0.9574], ["O", 0.5891, 0.9087, 0.501], ["Sc", 0.5291, 0.9787, 0.6572], ["Ca", 0.6681, 0.2152, 0.6844], ["O", 0.5934, 0.1061, 0.5524], ["O", 0.7608, 0.1402, 0.6245], ["Sc", 0.592, 0.6987, 0.9163], ["Ca", 0.7339, 0.0363, 0.5107], ["O", 0.1768, 0.9232, 0.6348], ["Sc", 0.801, 0.4371, 0.6189], ["Sc", 0.0968, 0.1984, 0.8313], ["Sc", 0.234, 0.9155, 0.8063], ["O", 0.6132, 0.6317, 0.4705], ["O", 0.7527, 0.3925, 0.4845], ["O", 0.1667, 0.8131, 0.4965], ["Sc", 0.7674, 0.7217, 0.6653], ["O", 0.2931, 0.2478, 0.7566], ["Ca", 0.261, 0.2807, 0.9271], ["Sc", 0.5769, 0.1866, 0.9211], ["Sc", 0.4959, 0.4351, 0.9281], ["O", 0.0836, 0.0004, 0.7106], ["O", 0.1574, 0.1562, 0.9691], ["O", 0.6494, 0.55, 0.5547], ["O", 0.7403, 0.7813, 0.9035], ["Ca", 0.6816, 0.1657, 0.8295], ["O", 0.9895, 0.4537, 0.5036], ["O", 0.3812, 0.862, 0.4654], ["O", 0.1863, 0.1859, 0.8782], ["Sc", 0.5751, 0.5088, 0.6718], ["Sc", 0.9199, 0.1643, 0.5974], ["Ca", 0.5754, 0.373, 0.7604], ["Sc", 0.8684, 0.1104, 0.8963], ["O", 0.2993, 0.9158, 0.5474], ["Sc", 0.3864, 0.2541, 0.6949], ["Sc", 0.186, 0.1033, 0.7426], ["O", 0.3228, 0.4142, 0.8786], ["Sc", 0.9918, 0.1066, 0.5125], ["O", 0.155, 0.0739, 0.5303], ["O", 0.19, 0.5952, 0.5536], ["O", 0.6126, 0.1485, 0.4711], ["O", 0.2521, 0.137, 0.688], ["O", 0.4462, 0.2714, 0.949], ["O", 0.5296, 0.0311, 0.9039], ["Sc", 0.8059, 0.3498, 0.9278], ["Sc", 0.4377, 0.3504, 0.8421], ["O", 0.2669, 0.618, 0.828], ["Sc", 0.6591, 0.9281, 0.8893], ["O", 0.8682, 0.635, 0.7007], ["Sc", 0.8793, 0.333, 0.5202], ["Sc", 0.875, 0.247, 0.7782], ["Sc", 0.2072, 0.2372, 0.5478], ["O", 0.9116, 0.9053, 0.7597], ["Sc", 0.8798, 0.8524, 0.9209], ["Sc", 0.2548, 0.6657, 0.7709], ["O", 0.2509, 0.3197, 0.4964], ["Sc", 0.4971, 0.205, 0.5175], ["O", 0.7319, 0.2153, 0.8958], ["O", 0.9715, 0.9638, 0.8919], ["O", 0.0329, 0.2257, 0.6448], ["O", 0.9564, 0.9574, 0.4833], ["Sc", 0.1926, 0.4857, 0.8523], ["Sc", 0.4073, 0.9026, 0.9044], ["Ca", 0.5034, 0.7394, 0.6161], ["O", 0.9564, 0.7196, 0.9437], ["O", 0.897, 0.4164, 0.6673], ["O", 0.1927, 0.5624, 0.4645], ["O", 0.4349, 0.4289, 0.7034], ["Sc", 0.2946, 0.5379, 0.5994], ["O", 0.1564, 0.6252, 0.9816], ["O", 0.1791, 0.3813, 0.5809], ["Sc", 0.2555, 0.7864, 0.6579], ["O", 0.2877, 0.9583, 0.9413], ["Sc", 0.0034, 0.8262, 0.5143], ["Sc", 0.028, 0.849, 0.7259], ["O", 0.5447, 0.5638, 0.8899], ["O", 0.4131, 0.7244, 0.7726], ["O", 0.5845, 0.3328, 0.5438]]}, "structure_after_r2scan": {"lattice_angstrom": [[12.012, 0.0, 0.0], [0.0, 12.012, 0.0], [0.0, 0.0, 34.148]], "sites_fractional": [["In", 0.0122, 0.0025, 0.427], ["In", 0.2305, 0.237, 0.441], ["In", 0.0314, 0.4972, 0.4466], ["In", 0.2425, 0.7291, 0.4501], ["In", 0.497, 0.9995, 0.4505], ["In", 0.7212, 0.2533, 0.446], ["In", 0.5069, 0.5213, 0.4261], ["In", 0.7494, 0.7258, 0.4529], ["P", 0.12, 0.3664, 0.3958], ["As", 0.3809, 0.1248, 0.399], ["P", 0.1323, 0.8582, 0.3952], ["As", 0.3641, 0.6411, 0.3917], ["P", 0.6282, 0.3771, 0.3932], ["As", 0.862, 0.1329, 0.3966], ["P", 0.6331, 0.8713, 0.4046], ["As", 0.8839, 0.6175, 0.404], ["In", 0.9982, 0.2453, 0.3513], ["In", 0.2485, 0.9999, 0.354], ["In", 0.0009, 0.7455, 0.3529], ["In", 0.2428, 0.4963, 0.3523], ["In", 0.5023, 0.248, 0.352], ["In", 0.7428, 0.9955, 0.3541], ["In", 0.5131, 0.7595, 0.3533], ["In", 0.7541, 0.5045, 0.3528], ["P", 0.125, 0.125, 0.3078], ["As", 0.375, 0.375, 0.3078], ["P", 0.125, 0.625, 0.3078], ["As", 0.375, 0.875, 0.3078], ["P", 0.625, 0.125, 0.3078], ["As", 0.875, 0.375, 0.3078], ["P", 0.625, 0.625, 0.3078], ["As", 0.875, 0.875, 0.3078], ["In", 0.004, 0.0, 0.2638], ["In", 0.246, 0.25, 0.2638], ["In", 0.004, 0.5, 0.2638], ["In", 0.246, 0.75, 0.2638], ["In", 0.504, 0.0, 0.2638], ["In", 0.746, 0.25, 0.2638], ["In", 0.504, 0.5, 0.2638], ["In", 0.746, 0.75, 0.2638], ["P", 0.125, 0.375, 0.2198], ["As", 0.375, 0.125, 0.2198], ["P", 0.125, 0.875, 0.2198], ["As", 0.375, 0.625, 0.2198], ["P", 0.625, 0.375, 0.2198], ["As", 0.875, 0.125, 0.2198], ["P", 0.625, 0.875, 0.2198], ["As", 0.875, 0.625, 0.2198], ["In", 0.004, 0.25, 0.1759], ["In", 0.246, 0.0, 0.1759], ["In", 0.004, 0.75, 0.1759], ["In", 0.246, 0.5, 0.1759], ["In", 0.504, 0.25, 0.1759], ["In", 0.746, 0.0, 0.1759], ["In", 0.504, 0.75, 0.1759], ["In", 0.746, 0.5, 0.1759], ["P", 0.125, 0.125, 0.1319], ["As", 0.375, 0.375, 0.1319], ["P", 0.125, 0.625, 0.1319], ["As", 0.375, 0.875, 0.1319], ["P", 0.625, 0.125, 0.1319], ["As", 0.875, 0.375, 0.1319], ["P", 0.625, 0.625, 0.1319], ["As", 0.875, 0.875, 0.1319], ["In", 0.0015, 0.0004, 0.0857], ["In", 0.2399, 0.2536, 0.0868], ["In", 0.9983, 0.501, 0.0857], ["In", 0.2395, 0.7592, 0.087], ["In", 0.5035, 0.9993, 0.0876], ["In", 0.7468, 0.2512, 0.0873], ["In", 0.5016, 0.5037, 0.0896], ["In", 0.7477, 0.7522, 0.0871], ["P", 0.1118, 0.368, 0.0398], ["As", 0.3695, 0.1228, 0.0443], ["P", 0.1226, 0.8814, 0.0376], ["As", 0.3752, 0.6332, 0.0462], ["P", 0.6245, 0.3838, 0.0464], ["As", 0.8734, 0.1267, 0.0395], ["P", 0.6291, 0.8816, 0.0413], ["As", 0.8676, 0.6265, 0.0408], ["In", 0.0044, 0.2301, 0.9886], ["In", 0.2354, 0.0254, 0.9943], ["In", 0.0249, 0.7226, 0.998], ["In", 0.238, 0.5089, 0.0068], ["In", 0.5084, 0.2488, 0.0067], ["In", 0.7235, 0.0272, 0.9951], ["In", 0.5105, 0.7464, 0.0016], ["In", 0.7258, 0.5099, 0.9948], ["O", 0.8824, 0.4635, 0.9645], ["O", 0.1651, 0.5186, 0.6441], ["O", 0.0897, 0.3693, 0.8158], ["O", 0.6926, 0.5825, 0.6365], ["O", 0.6495, 0.4266, 0.7097], ["Sc", 0.6427, 0.2359, 0.5864], ["Sc", 0.8031, 0.4886, 0.7147], ["O", 0.2992, 0.0312, 0.7693], ["O", 0.4273, 0.0, 0.6063], ["Sc", 0.2706, 0.7483, 0.5449], ["Sc", 0.3053, 0.49, 0.5012], ["Sc", 0.4529, 0.9662, 0.549], ["O", 0.8253, 0.4798, 0.8894], ["O", 0.7698, 0.0976, 0.7798], ["O", 0.8264, 0.193, 0.7138], ["O", 0.6588, 0.0286, 0.691], ["O", 0.3699, 0.4845, 0.5555], ["Ca", 0.9788, 0.5977, 0.6519], ["Sc", 0.3491, 0.1588, 0.6144], ["O", 0.9394, 0.0237, 0.6282], ["Ca", 0.9014, 0.9915, 0.8169], ["Ca", 0.1425, 0.0177, 0.898], ["O", 0.9943, 0.2449, 0.5491], ["Ca", 0.6846, 0.4341, 0.849], ["O", 0.3101, 0.3125, 0.6405], ["O", 0.7428, 0.014, 0.8573], ["O", 0.3537, 0.2125, 0.56], ["O", 0.4692, 0.2539, 0.818], ["Sc", 0.0474, 0.4939, 0.5551], ["Sc", 0.2487, 0.5081, 0.6976], ["O", 0.8594, 0.7428, 0.6208], ["Sc", 0.9773, 0.859, 0.6303], ["O", 0.5959, 0.6158, 0.9691], ["Sc", 0.9522, 0.293, 0.6964], ["O", 0.8433, 0.7401, 0.5061], ["Sc", 0.1532, 0.9813, 0.5773], ["Sc", 0.607, 0.4722, 0.5055], ["O", 0.6089, 0.3665, 0.6248], ["O", 0.7673, 0.9857, 0.9374], ["O", 0.3478, 0.6629, 0.4998], ["O", 0.9074, 0.5237, 0.5871], ["Ca", 0.7853, 0.6655, 0.5663], ["O", 0.6189, 0.149, 0.9747], ["O", 0.4525, 0.7899, 0.5523], ["Sc", 0.4873, 0.7615, 0.4952], ["O", 0.4805, 0.8205, 0.9475], ["O", 0.1806, 0.1391, 0.6042], ["O", 0.0629, 0.7632, 0.6724], ["O", 0.6523, 0.3939, 0.9533], ["O", 0.2767, 0.9221, 0.8594], ["O", 0.1192, 0.3699, 0.6965], ["O", 0.1002, 0.045, 0.8064], ["O", 0.1515, 0.0836, 0.4526], ["O", 0.4818, 0.223, 0.7352], ["Sc", 0.2427, 0.9799, 0.4908], ["O", 0.4638, 0.1542, 0.6604], ["O", 0.9149, 0.3984, 0.7443], ["O", 0.4553, 0.4421, 0.4775], ["Sc", 0.7976, 0.0241, 0.7289], ["O", 0.439, 0.5544, 0.6265], ["O", 0.2841, 0.7219, 0.6078], ["O", 0.514, 0.8231, 0.8723], ["Ca", 0.2565, 0.594, 0.9179], ["Sc", 0.5143, 0.4621, 0.5841], ["O", 0.3965, 0.8596, 0.6746], ["O", 0.5345, 0.3622, 0.8884], ["O", 0.0257, 0.216, 0.7558], ["Sc", 0.0966, 0.078, 0.6572], ["O", 0.03, 0.8636, 0.5691], ["O", 0.8556, 0.063, 0.5546], ["O", 0.1319, 0.8129, 0.7678], ["O", 0.9083, 0.223, 0.9373], ["O", 0.8437, 0.1972, 0.4887], ["O", 0.2839, 0.6765, 0.7025], ["Ca", 0.435, 0.6739, 0.8325], ["O", 0.5595, 0.6725, 0.6926], ["Sc", 0.109, 0.3701, 0.7575], ["Sc", 0.7551, 0.9829, 0.6436], ["O", 0.8453, 0.8877, 0.6803], ["O", 0.9128, 0.1787, 0.8393], ["Sc", 0.3834, 0.1743, 0.7777], ["Sc", 0.1484, 0.3349, 0.6374], ["O", 0.6308, 0.8697, 0.6348], ["O", 0.1828, 0.5231, 0.7517], ["O", 0.7906, 0.3111, 0.5758], ["O", 0.7156, 0.3253, 0.797], ["O", 0.5179, 0.5003, 0.8167], ["O", 0.0818, 0.5436, 0.8935], ["Sc", 0.9398, 0.563, 0.9213], ["Sc", 0.4292, 0.7468, 0.717], ["O", 0.3893, 0.0654, 0.4995], ["O", 0.3289, 0.4673, 0.9574], ["O", 0.5718, 0.9115, 0.5017], ["Sc", 0.5039, 0.9854, 0.6581], ["Ca", 0.6384, 0.2223, 0.6858], ["O", 0.5715, 0.1112, 0.5525], ["O", 0.7347, 0.1455, 0.625], ["Sc", 0.5679, 0.7114, 0.9157], ["Ca", 0.7101, 0.0425, 0.5117], ["O", 0.153, 0.9291, 0.6344], ["Sc", 0.7737, 0.4458, 0.6169], ["Sc", 0.0756, 0.2049, 0.831], ["Sc", 0.2181, 0.9291, 0.8046], ["O", 0.6, 0.6346, 0.4707], ["O", 0.7376, 0.3955, 0.4855], ["O", 0.1528, 0.8149, 0.4968], ["Sc", 0.7424, 0.7284, 0.6651], ["O", 0.2532, 0.259, 0.7579], ["Ca", 0.2547, 0.2862, 0.9256], ["Sc", 0.569, 0.2061, 0.9208], ["Sc", 0.4936, 0.4544, 0.9373], ["O", 0.0594, 0.0032, 0.71], ["O", 0.1476, 0.1561, 0.9669], ["O", 0.6345, 0.5496, 0.5563], ["O", 0.7216, 0.7846, 0.902], ["Ca", 0.6542, 0.1634, 0.8277], ["O", 0.9794, 0.4518, 0.5034], ["O", 0.3678, 0.8637, 0.466], ["O", 0.1622, 0.1901, 0.8778], ["Sc", 0.5449, 0.5136, 0.6728], ["Sc", 0.8948, 0.1693, 0.5984], ["Ca", 0.5488, 0.3836, 0.7635], ["Sc", 0.8517, 0.1159, 0.8933], ["O", 0.2808, 0.921, 0.5479], ["Sc", 0.3559, 0.2595, 0.6955], ["Sc", 0.155, 0.1081, 0.7443], ["O", 0.2829, 0.4221, 0.8749], ["Sc", 0.966, 0.1052, 0.515], ["O", 0.1345, 0.0777, 0.5289], ["O", 0.1688, 0.6058, 0.554], ["O", 0.5948, 0.1533, 0.4714], ["O", 0.2218, 0.1474, 0.6887], ["O", 0.4406, 0.2793, 0.9509], ["O", 0.5182, 0.0538, 0.8979], ["Sc", 0.7996, 0.3539, 0.9277], ["Sc", 0.4278, 0.3936, 0.8474], ["O", 0.2461, 0.6257, 0.8271], ["Sc", 0.6426, 0.9363, 0.891], ["O", 0.8429, 0.6413, 0.7003], ["Sc", 0.8635, 0.3362, 0.5211], ["Sc", 0.85, 0.2472, 0.7754], ["Sc", 0.1853, 0.2401, 0.5474], ["O", 0.8862, 0.908, 0.7588], ["Sc", 0.8632, 0.8565, 0.918], ["Sc", 0.2292, 0.6758, 0.7705], ["O", 0.238, 0.3195, 0.4958], ["Sc", 0.4749, 0.2093, 0.5173], ["O", 0.7189, 0.2316, 0.8912], ["O", 0.9554, 0.9686, 0.8887], ["O", 0.0078, 0.2304, 0.6444], ["O", 0.9468, 0.9594, 0.4829], ["Sc", 0.1586, 0.4918, 0.846], ["Sc", 0.3974, 0.9269, 0.902], ["Ca", 0.4803, 0.7451, 0.6174], ["O", 0.9403, 0.7285, 0.9431], ["O", 0.8673, 0.4197, 0.6653], ["O", 0.1808, 0.5646, 0.4639], ["O", 0.4022, 0.4377, 0.7033], ["Sc", 0.2732, 0.5456, 0.5995], ["O", 0.1471, 0.6242, 0.9742], ["O", 0.1541, 0.3865, 0.5796], ["Sc", 0.2306, 0.7929, 0.6576], ["O", 0.2791, 0.9676, 0.9405], ["Sc", 0.9891, 0.8273, 0.5138], ["Sc", 0.0052, 0.853, 0.7258], ["O", 0.4633, 0.5891, 0.8988], ["O", 0.3838, 0.7436, 0.7728], ["O", 0.5613, 0.3375, 0.5436]]}, "definitions": "The barrier for holes is the channel's valence edge less the insulator's, and that for electrons is the insulator's conduction edge less the channel's. By our own rule, the glass's valence edge passes over one filled level for every 20 anions, which in oxides usually puts it 0.2 to 0.7 eV under the highest, and with nitrogen can put it further. Its conduction edge passes over up to as many empty levels that are spread over fewer than ten atoms.", "run_times": ["r²SCAN and HSE06 on the channel's crystal in our DFT code (8 atoms): 118 s on 16 vCPUs (AMD EPYC).", "melt, quench and vibrations of the glass with PET-MAD, 6 runs (108 atoms): 1,023 to 1,347 s each on 4 vCPUs (Intel Xeon).", "r²SCAN relaxation of the glass in our DFT code, 6 runs (108 atoms): 122 to 393 s each on 16 vCPUs (Intel Xeon).", "levels of the glass in our DFT code, once with HSE06 and twice with dielectric-dependent PBE0, 6 runs (108 atoms): 282 to 488 s each on 16 vCPUs (AMD EPYC, Intel Xeon).", "melt and quench of the insulator on the channel with PET-MAD, 10 runs (256 atoms): 795 to 1,354 s each on 16 vCPUs (Intel Xeon).", "r²SCAN relaxation of the stack in our DFT code, 10 runs (256 atoms): 349 to 762 s each on 16 vCPUs (Intel Xeon)."]}